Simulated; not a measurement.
{"formula": "Cd2ScTaO6", "space_group": "P2_1/c", "property": "spin–orbit splittings at the band edges", "method": {"name": "r²SCAN with spin–orbit coupling", "program": "dft", "known_error": "In our tests on 11 semiconductors with no atom heavier than tellurium, r²SCAN's split-off energies were typically 5% under the measured ones (in Carrier and Wei, arXiv:cond-mat/0403409), while its gaps are usually too narrow, and its spin splittings have had only one test against measurement (Sakano et al., arXiv:1205.3005)."}, "notes": ["The bands, and so the gap, were made self-consistent with spin–orbit coupling, with no atom moved.", "The crystal has an inversion, which with time reversal keeps every level twofold, so no band's spins are split.", "The remaining notes are on the crystal's structure and ground state.", "In a wide-gap oxide of Ti, V, Nb, Ta, Mo or W, the gap in r²SCAN is typically 0 to 15% below the measured edge of absorption, by our tests."], "values": {"r²SCAN_gap_without_the_coupling_eV": 3.27, "r²SCAN_gap_with_the_coupling_eV": 3.27, "valence_top_at": "Γ", "conduction_bottom_at": "Γ", "valence_spin_splitting_meV": 0, "valence_spin_splitting_coefficient_α_eV_Å": 0, "conduction_spin_splitting_meV": 0, "conduction_spin_splitting_coefficient_α_eV_Å": 0}, "structure": {"cell": {"a": 5.437, "b": 5.593, "c": 9.556, "beta": 124.58}, "sites": [["Cd", "4e", 0.2604, 0.0453, 0.7499], ["Sc", "2a", 0, 0, 0], ["Ta", "2d", 0.5, 0, 0.5], ["O", "4e", 0.1523, 0.0434, 0.2577], ["O", "4e", 0.2543, 0.6898, 0.0533], ["O", "4e", 0.3741, 0.2037, 0.0587]], "relaxed_in": "r²SCAN", "starting_structure": "a calculated one from the Alexandria database"}, "ground_state": {"method": "r²SCAN", "program": "dft", "energy_above_hull_meV_per_atom": 0, "magnetic_order": "none"}, "notes_on_the_results": {"notes": ["Without the coupling, neither edge is a threefold level that lies clear of the other bands, so no split-off energy is given."]}, "run_times": {"this_property": ["r²SCAN+SOC single point with band energies (20 atoms, 36 k-points, with a search for the band edges over many further k-points): 22 s on 16 vCPUs (Intel Xeon)."]}}